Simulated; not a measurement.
{"formula": "RaSn5Br12", "space_group": "C2/m", "property": "Mössbauer parameters", "of": {"nucleus": "119Sn"}, "method": {"name": "r²SCAN+rVV10", "program": "dft", "known_error": "In our tests its isomer shifts missed 27 measured ones by 0.12 mm/s on average, and its splittings were typically a quarter off, and too large for tin(II)."}, "notes": ["The parameters are for atoms at rest. Velocities are for the γ ray of 23.87 keV. The splitting has the sign of eQVzz, for the excited level's tabulated quadrupole moment Q of −132 mb (Stone, IAEA, INDC(NDS)-0833, 2021). A site's number counts its element's sites in the structure's order.", "The isomer shift is against CaSnO₃ or SnO₂, from the density at the nucleus by a straight line that is fitted to the measured shifts of 27 sites. How well it ranks similar crystals hasn't been tested.", "Spin–orbit coupling is left out, which can move the gradients at and beside Sn. In our tests it moved some heavy elements' by next to nothing, and Bi's in Bi₂Se₃ by over half.", "The remaining notes are on the crystal's structure and ground state.", "Nearly all the compounds of Ra from which the hull is built are copies of like elements' compounds, so a missing competing phase is likelier than usual.", "The gap of a halide in r²SCAN+rVV10 is typically 25 to 35% too narrow, by our tests."], "values": {"sites": {"Sn1": {"isomer_shift_mm_per_s": 4.26, "quadrupole_splitting_mm_per_s": -0.28, "Vzz_1e21_V_per_m2": 3.32, "asymmetry": 0.19, "Vzz_axis": "at 58° to its shortest bond (to Br)"}, "Sn2": {"isomer_shift_mm_per_s": 4.25, "quadrupole_splitting_mm_per_s": -0.12, "Vzz_1e21_V_per_m2": 1.49, "asymmetry": 0.01, "Vzz_axis": "at 55° to its shortest bond (to Br)"}, "Sn3": {"isomer_shift_mm_per_s": 4.26, "quadrupole_splitting_mm_per_s": -0.28, "Vzz_1e21_V_per_m2": 3.41, "asymmetry": 0.05, "Vzz_axis": "at 59° to its shortest bond (to Br)"}}, "mean_isomer_shift_mm_per_s": 4.26}, "structure": {"cell": {"a": 7.716, "b": 13.367, "c": 12.561, "beta": 101.84}, "sites": [["Ra", "2a", 0, 0, 0], ["Sn", "2d", 0, 0.5, 0.5], ["Sn", "4g", 0, 0.3334, 0], ["Sn", "4h", 0, 0.1668, 0.5], ["Br", "4i", 0.1255, 0, 0.3674], ["Br", "4i", 0.318, 0, 0.8624], ["Br", "8j", 0.1233, 0.3319, 0.3742], ["Br", "8j", 0.2275, 0.1822, 0.1369]], "relaxed_in": "r²SCAN+rVV10", "starting_structure": "a guess, made by putting other elements into another crystal's structure, with its cell estimated from like compounds, by learned potentials and a fit to DFT's volumes"}, "ground_state": {"method": "r²SCAN+rVV10", "program": "dft", "energy_above_hull_meV_per_atom": 79, "magnetic_order": "none"}, "notes_on_the_results": {"notes": ["By Löwdin's projections, Sn1's valence shell holds 1.98 s and 1.40 p electrons, of which the p orbital along the axis of Vzz holds 0.43 electrons, and the two across it 0.48 each on average; Sn2's valence shell holds 1.95 s and 1.45 p electrons, of which the p orbital along the axis of Vzz holds 0.47 electrons, and the two across it 0.49 each on average; Sn3's valence shell holds 1.98 s and 1.40 p electrons, of which the p orbital along the axis of Vzz holds 0.43 electrons, and the two across it 0.48 each on average. These counts move charge from anions to cations, so they compare only between sites with like neighbours, and to about 0.03 electron. In our tests an imbalance of under 0.2 electron followed the gradient poorly. In a few test crystals an s electron was worth about +3.6 mm/s of shift, and a p electron −0.4."]}, "run_times": {"this_property": ["r²SCAN+rVV10 single point with electric field gradients (18 atoms, 75 k-points): 22 s on 16 vCPUs (Intel Xeon).", "r²SCAN+rVV10 single point (18 atoms, 75 k-points): 33 s on 16 vCPUs (Intel Xeon).", "Together these used 15 vCPU-minutes."]}}